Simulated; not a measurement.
{"kind": "a ferroelectric domain wall's energy and its barrier to moving", "material": "CdS", "phase": "wurtzite (P6₃mc), whose non-polar parent has flat hexagonal layers. That phase is assumed, and needn't be the stable one, nor switch in practice", "condition": "on its own relaxed lattice", "wall": "180° wall on (10-10), the zigzag inversion boundary IDB*", "method": "Plane-wave PAW DFT at 0 K, with no applied field and no zero-point energy, in our DFT code, whose builds are named with the runs below. The main method is r²SCAN+rVV10, on whose forces the structures were relaxed. The periodic cell has 36 sites and two walls, and is 32 Å long. Its first two vectors are the single domain's, and its third was free. The two domains were joined at a plane and relaxed, from 3 starts. The learned potential PET-MAD then relaxed 15 shaken or shifted copies of one wall, and found no other low form that passed our tests. The step is a climbing elastic band of 7 images, on which one wall moves by 3.59 Å to its next like place, everywhere at once. PET-MAD relaxed 4 starting paths, and DFT 1 of them, with steps that the potential proposed. All that was done again in r²SCAN and PBEsol, each from its own relaxed crystal. The values in LDA and HSE06 are single points on the main method's structures, stretched to each one's own lattice, which tend to agree better than separate relaxations would. Our DFT code's energies are on a 3×5×1 k-mesh through Γ, where the relaxations had it shifted, at a cutoff of 390 eV (300 in HSE06). Its search for lower electronic states was on for each of those points, which were closed shells, without spin. A real wall moves far more easily, by small nuclei and with the help of heat.", "numerical_checks": "In a few early wurtzites and PbTiO₃, VASP's wall energies and barriers on the same structures lay within 3% of these. In 19 walls a search three times as wide changed no energy by over 0.1%, and lowered no barrier by over 3.4 mJ/m² (7%). In short cells of 17 wurtzites and PbTiO₃ the RPA's wall energies lay 3 to 14% over r²SCAN's, and its barriers within 9%. In AgI, CuI and CuBr its energies were 25 to 290% higher, and its barriers up to 41%. In nine fluorites its energies lay within 3%, but for the Pbca wall's, which were about 10 mJ/m² (35 to 71%) lower, and its barriers were up to 54% higher. In longer cells GaN's values moved by under 1%, and the energy and barrier of PbTiO₃'s 90° wall by 1.5 and 11%.", "series": ["Domain walls in CdS, on its own relaxed lattice, changing the wall", "The 180° wall on (10-10), the zigzag inversion boundary IDB*, in bulk CdS that is strained across its polar axis, changing the biaxial strain", "The 180° wall on (10-10), the zigzag inversion boundary IDB*, in crystals of the wurtzite family on their own lattices, changing the crystal"], "lab_check": "No measured barrier or binding energy was found, nor any directly measured wall energy, so those are unchecked. The main method met five of six marks on walls' structure and gap, which were set beforehand. At GaN's (10-10) wall one domain's Ga layers lie 7.5 pm along c from the other's N layers, against a measured 8 ± 1 (7% less), and the wall expands by 4.7 pm, against 0 ± 4, which is the miss (1.7% of the planes' spacing; Labat et al., doi:10.1021/acsnano.5b03857). That plane is lower than (11-20), as is seen. The gap there is unchanged within 0.4%, where luminescence suggests a fall of 0.55% (arXiv:1607.04036). That met its mark only barely, so small changes of a gap shouldn't be trusted. In GaN with 31% Sc, the steps between facing columns are 2% larger for the metals, and 15% smaller for N, than those imaged in a film that its authors modelled at that share (arXiv:2312.08645).", "wall_energy_mJ_per_m2": {"r²SCAN+rVV10": 118.4, "r²SCAN": 103.8, "PBEsol": 103.1, "LDA": 122.9, "HSE06": 94.2}, "barrier_to_one_step_mJ_per_m2": {"r²SCAN+rVV10": 176.4, "r²SCAN": 171.6, "PBEsol": 184.7, "LDA": 202.7, "HSE06": 172.5}, "agreement": "The methods agree on the sign of the wall's energy, and span 23% of the largest value. The methods agree on the sign of the barrier, and span 15% of the largest value.", "frame": "The wall lies in the xy plane, with the domain A above it and B below, and a step moves it upwards, so that B grows. From the non-polar parent, A's cations are shifted against its anions towards +x, and B's towards −x, and at a 90° wall both towards +z as well. A row is a line of atoms along x.", "in_r²SCAN+rVV10": {"single_domain": {"lattice_Å": {"a": 4.144, "c": 6.736}, "change_of_polarisation_as_the_wall_passes_by_Berry_phases_µC_per_cm2": 105.7}, "expansion_across_the_wall_pm": 10, "offset_of_A's_cation_lattice_from_B's_along_x_and_y_pm": [106, 0], "rows_across_the_wall": {"columns": "element, height above the wall (Å), shift along x (Å) from the middle of its three anions in the basal plane and the two along c", "rows": ["Cd -6.0 -0.828", "Cd -4.8 -0.838", "Cd -2.4 -0.810", "Cd -1.2 -0.704", "Cd 1.2 0.705", "Cd 2.4 0.809", "Cd 4.8 0.839", "Cd 6.0 0.826", "Cd 8.4 0.830"]}, "bonds_and_charges": {"about": "An ion's neighbours are the counter-ions within 1.27 times the mean of its three shortest bonds.", "in_a_domain": {"Cd": {"ions_by_number_of_neighbours": {"4": 2}, "shortest_mean_longest_bond_Å": [2.531, 2.534, 2.538], "least_and_most_Bader_charge": [0.94, 0.94]}, "S": {"least_and_most_Bader_charge": [-0.94, -0.94]}}, "within_2.9_Å_of_the_wall": {"Cd": {"ions_by_number_of_neighbours": {"4": 4}, "shortest_mean_longest_bond_Å": [2.513, 2.533, 2.574], "least_and_most_Bader_charge": [0.94, 0.94]}, "S": {"least_and_most_Bader_charge": [-0.95, -0.94]}}, "the_same_at_the_top_of_the_step": {"Cd": {"ions_by_number_of_neighbours": {"3": 1, "4": 2}, "shortest_mean_longest_bond_Å": [2.478, 2.518, 2.639], "least_and_most_Bader_charge": [0.94, 0.95]}, "S": {"least_and_most_Bader_charge": [-1.0, -0.93]}}}, "step": {"wall's_area_in_the_cell_Å2": 27.9, "images'_energies_meV": [0, 82, 247, 307, 229, 307, 247, 80, 0], "share_of_the_step's_dipole_by_formal_charges": [0.0, 0.08, 0.2, 0.31, 0.5, 0.69, 0.8, 0.92, 1.0], "furthest_move": "Cd, by 1.02 Å", "order": "The cell's 2 moving rows go one after another.", "field_that_would_tilt_every_image_below_the_start_to_first_order_MV_per_cm": 19.0}}, "in_r²SCAN": {"lattice_Å": {"a": 4.163, "c": 6.768}, "change_of_polarisation_as_the_wall_passes_by_Berry_phases_µC_per_cm2": 104.7}, "in_PBEsol": {"lattice_Å": {"a": 4.124, "c": 6.711}, "change_of_polarisation_as_the_wall_passes_by_Berry_phases_µC_per_cm2": 106.8}, "beyond_DFT": {"about": "Single points in a shorter cell, of 20 atoms, on the main method's structures and lattice. The RPA is on r²SCAN's orbitals, at 570 eV with a screening cutoff of 400 eV, and its convergence wasn't tested. Our DFT code warned of large_rpa_mesh_correction.", "wall_energy_and_barrier_mJ_per_m2": {"RPA": [115, 184], "r²SCAN": [107, 171]}}, "band_edges": {"about": "On the k-mesh, with the potentials lined up in the middles of the domains.", "r²SCAN+rVV10": {"gap_of_a_single_domain_eV": 1.612, "gap_of_the_cell_with_walls_eV": 1.627, "shifts_of_its_valence_and_conduction_edges_eV": [0.01, 0.03]}, "HSE06": {"gap_of_a_single_domain_eV": 2.181, "gap_of_the_cell_with_walls_eV": 2.201, "shifts_of_its_valence_and_conduction_edges_eV": [0.01, 0.03]}}, "structure_in_r²SCAN+rVV10": {"about": "The atoms within 5.5 Å of the plane where the domains were joined, in Å.", "cell": [[6.736, 0.0, 0.0], [0.0, 4.144, 0.0], [0.0, 2.072, 32.502]], "atoms": ["Cd 2.899 0.000 -4.857", "S 0.364 0.000 -4.801", "Cd -0.448 0.000 -2.393", "S 3.750 0.000 -2.467", "Cd 2.912 2.072 -1.318", "S 0.340 2.072 -1.206", "Cd 0.594 2.072 1.336", "S 3.166 2.072 1.225", "Cd 3.953 4.144 2.413", "S -0.245 4.144 2.483", "Cd 0.607 4.144 4.872", "S 3.142 4.144 4.821"]}, "run_times": ["r²SCAN+rVV10 relaxation of the unit cell in our DFT code, with starts or steps proposed by the learned potential PET-MAD, and its Berry phases (4 atoms): 83 s on 8 vCPUs (Intel Xeon).", "r²SCAN+rVV10 relaxations and elastic bands of a clean wall in our DFT code, with starts or steps proposed by the learned potential PET-MAD, 2 runs (20 to 36 atoms): 224 to 237 s each on 16 vCPUs (AMD EPYC, AMD EPYC 9755).", "r²SCAN+rVV10 single points in our DFT code, with a search for lower electronic states (36 atoms): 28 s on 16 vCPUs (AMD EPYC).", "LDA relaxation of the unit cell in our DFT code, with starts or steps proposed by the learned potential PET-MAD, and its Berry phases (4 atoms): 25 s on 8 vCPUs (AMD EPYC).", "LDA single points in our DFT code, with a search for lower electronic states (36 atoms): 67 s on 16 vCPUs (Intel Xeon).", "HSE06 relaxation of the unit cell in our DFT code, with starts or steps proposed by the learned potential PET-MAD (4 atoms): 45 s on 8 vCPUs (Intel Xeon).", "HSE06 single points in our DFT code, with a search for lower electronic states (36 atoms): 18 s on one H100.", "r²SCAN relaxation of the unit cell in our DFT code, with starts or steps proposed by the learned potential PET-MAD, and its Berry phases (4 atoms): 82 s on 8 vCPUs (Intel Xeon).", "r²SCAN relaxations and elastic bands of a clean wall in our DFT code, with starts or steps proposed by the learned potential PET-MAD (36 atoms): 543 s on 16 vCPUs (Intel Xeon).", "r²SCAN single points in our DFT code, with a search for lower electronic states (36 atoms): 26 s on 16 vCPUs (AMD EPYC).", "PBEsol relaxation of the unit cell in our DFT code, with starts or steps proposed by the learned potential PET-MAD, and its Berry phases (4 atoms): 18 s on 8 vCPUs (AMD EPYC).", "PBEsol relaxations and elastic bands of a clean wall in our DFT code, with starts or steps proposed by the learned potential PET-MAD (36 atoms): 784 s on 16 vCPUs (Intel Xeon).", "PBEsol single points in our DFT code, with a search for lower electronic states (36 atoms): 219 s on 16 vCPUs (Intel Xeon).", "single point with r²SCAN, then the RPA, in our DFT code, 3 runs (20 atoms): 51 to 53 s each on one H100."]}